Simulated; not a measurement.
{"fragment": "SiCl2", "formula": "SiCl2", "face": "Mo(321)", "about": "Part of a network of reactions for the thermal atomic layer deposition of Mo on itself. The slab was cut from the crystal at rev-vdW-DF2's lattice (a = 3.149 Å), and is 8.2 Å thick, with its lowest 45% of atoms held. It has narrow (110) terraces, between close-packed steps. In rev-vdW-DF2's tests of this slab with Cl, CO and an adatom, a finer k-mesh than the energies' moved an energy of adsorption by up to 0.02 eV (0.9%), a wider cell (where the site was the same) by 0.010 eV (0.5%), and more held layers by 0.007 eV (0.4%), where the percentages are of those energies' mean size.", "method": "Plane-wave PAW DFT. rev-vdW-DF2 made the structures and vibrations, from starts that learned potentials proposed, and r²SCAN+rVV10, optB88-vdW and RPBE are single points on those structures. optB88-vdW is close kin to rev-vdW-DF2, so their agreement shows little, and RPBE has no dispersion, so it binds large fragments too weakly. A star marks what is adsorbed. Each fragment is alone in its cell on a clean face, where a film that grows is crowded and rough. Energies are electronic, with no zero-point energy unless they say so. The slab is Mo66, with its lowest 30 atoms held, in a cell of 1.11 nm² by 25 Å, with a dipole correction. Its k-mesh is 2×2 shifted for structures and 3×3 for energies, which are extrapolated from a Gaussian smearing of 0.2 eV. Each energy had a search for lower electronic states. rev-vdW-DF2's also tested for a magnet, and the other methods have spin only where it found one. Free molecules and solids were relaxed in rev-vdW-DF2 too, in cells and meshes of their own, and each method has one cutoff for them and the slab. Atoms count as bonded within 1.22 times the sum of their covalent radii plus 0.1 Å, and hollows of different stacking aren't told apart. Wavenumbers are with the slab held still, so by the reduced mass the stretch of a bond to one of its atoms is too low, by up to about half where that atom is much the lighter.", "search": "The learned potential PET-MAD relaxed 112 starts, which were made by docking it at random sites. It then tried 64 changes to the lowest. Another learned potential relaxed 144 more starts. DFT relaxed 2 of the proposed structures.", "known_errors": ["Against 9 binding energies of H, O and small molecules on Ru, Rh and Ir, derived from measurements, the mean absolute error was 0.33 eV (29% of the mean size) in rev-vdW-DF2, 0.49 (43%) in r²SCAN+rVV10, 0.33 (29%) in optB88-vdW and 0.29 (25%) in RPBE. In rev-vdW-DF2, all of them were too strong. RPBE's error is mostly that of NH₃ and two alkanes, which it binds too weakly or not at all. In rev-vdW-DF2, 7 differences between them of over 0.2 eV (0.61 on average) were 25% off, and 100% had the right sign. So rev-vdW-DF2 missed our pass mark (0.2 eV and 25%, with differences under 50% off and 85% right in sign). Trends between faces are barely tested. No measured case had a halogen, a precursor or a large ligand, or was on Mo or a compound.", "A random 75 early fragments were searched again, about three times as hard and from another seed. In rev-vdW-DF2 that found a state over 0.1 eV lower (3% of a mean formation energy) in 6 of them, by at most 0.8 eV. The larger ones among them had had about 50 to 65 starts on PET-MAD, where later ones have 112."], "first_starts_that_became_something_else_on_PET-MAD": {"2 Cl* + Si*": 73, "SiCl* + Cl*": 35}, "outcome": "No minimum was found in which it stays whole. In rev-vdW-DF2 the lowest of its starts relaxed to 2 Cl* + Si*.", "run_times": ["a search for a fragment's poses with the learned potential PET-MAD (69 atoms): 558 s on 16 vCPUs (Intel Xeon).", "relaxations with a learned potential, and not DFT (69 atoms): 26 s on one shared H100.", "rev-vdW-DF2 relaxation of a slab, 3 runs (66 to 69 atoms): 29 to 433 s each on 16 vCPUs (AMD EPYC, Intel Xeon).", "rev-vdW-DF2 single point on a slab, with a search for lower electronic states, 2 runs (66 atoms): 16 to 300 s each on 16 vCPUs (AMD EPYC).", "r²SCAN+rVV10 single point on a slab, with a search for lower electronic states (66 atoms): 117 s on 16 vCPUs (AMD EPYC).", "optB88-vdW single point on a slab, with a search for lower electronic states (66 atoms): 36 s on 16 vCPUs (AMD EPYC).", "RPBE single point on a slab, with a search for lower electronic states (66 atoms): 34 s on 16 vCPUs (AMD EPYC)."]}